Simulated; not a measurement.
{"formula": "TlPbI3", "space_group": "Cmcm", "property": "surface energy and band edges", "of": {"face": "(0 1 1)", "termination": "I, with I at 0.31 Å and I at 1.08 Å beneath it as cut"}, "method": {"name": "r²SCAN+rVV10 on a slab, with HSE06 for the band edges that are marked so", "program": "dft", "known_error": "In our tests on ten faces, ionisation energies were on average 0.4 eV off in HSE06 and 0.8 in r²SCAN, and up to 1.1 and 1.7 too low (MgO), and seven faces' affinities 0.3 and 0.4 eV off on average, and up to 0.9 and 1.2; the surface energy is untested."}, "notes": ["The slab is bare and stoichiometric. A learned potential (PET-OMat) chose its cut and starting positions, from which r²SCAN+rVV10 relaxed it, with its middle held. A reconstruction may have been missed.", "The remaining notes are on the crystal's structure and ground state.", "Without spin–orbit coupling, the gap in r²SCAN+rVV10 of a halide of Tl or Pb is typically about 10% too narrow.", "With spin–orbit coupling a gap in r²SCAN+rVV10 is usually too narrow, so it needn't be nearer the real one than the gap without."], "structure": {"cell": {"a": 4.617, "b": 14.915, "c": 11.796}, "sites": [["Tl", "4c", 0, 0.2473, 0.25], ["Pb", "4a", 0, 0, 0], ["I", "4c", 0, 0.919, 0.25], ["I", "8f", 0, 0.356, 0.5583]], "relaxed_in": "r²SCAN+rVV10", "starting_structure": "a measured one from the Crystallography Open Database", "slab": {"atoms": 50, "thickness_A": 23.1, "surface_cell": {"a": 4.62, "b": 19.02, "gamma": 90.0}}}, "values": {"surface_energy_J_per_m2": 0.21, "ionisation_energy_eV": 6.38, "electron_affinity_eV": 3.93, "ionisation_energy_hse06_eV": 6.59, "electron_affinity_hse06_eV": 3.83, "gap_at_face_eV": 2.44, "tensile_surface_stress_averaged_over_directions_N_per_m": 0.3, "outer_atoms_move_out_from_slab_middle_A": {"I": -0.01}}, "ground_state": {"method": "r²SCAN+rVV10", "program": "dft", "energy_above_hull_meV_per_atom": 0, "magnetic_order": "none"}, "notes_on_the_results": {"notes": ["The cut breaks 4.6 Tl–I (3.58 Å) and 2.3 Pb–I (3.19 Å) bonds per nm², besides 2.3 Tl–I (3.98 Å) contacts, for the two new faces together.", "The values leave out spin–orbit coupling, which takes the crystal's gap from 2.44 to 1.65 eV, and can move both band edges.", "The remaining notes are on the crystal's structure and ground state.", "An estimate puts this formula's other structure higher. It rests on a stored DFT result in the DFT code's r²SCAN, shifted by a fit to the scale of the DFT code's r²SCAN+rVV10. Only the shift depends on a structure that a learned potential relaxed."]}, "run_times": {"this_property": ["The learned potential PET-OMat, first guess at the structure, which DFT may not use (10 atoms): 10 s on 4 vCPUs (AMD EPYC).", "The learned potential PET-OMat, screening and relaxations of candidate slabs, 3 runs (at most 128 atoms): from 35 s (1 face) to 5.3 min (14 faces) on 16 vCPUs, summing to 7.1 min.", "r²SCAN+rVV10 relaxation in a fixed cell, 10 runs (cell with vacuum): from 14 s (10 atoms, 16 k-points, 6 steps) to 1.9 min (40 atoms, 8 k-points, 5 steps) on 16 vCPUs, summing to 7.0 min.", "r²SCAN+rVV10 single point, 10 runs: from 8 s (20 atoms, 24 k-points) to 51 s (60 atoms, 6 k-points, cell with vacuum) on 16 vCPUs, summing to 4.3 min.", "r²SCAN+rVV10 single point, 11 runs: from 12 s (10 atoms, 45 k-points) to 50 s (20 atoms, 10 k-points, cell with vacuum) on 4 vCPUs (AMD EPYC), summing to 4.5 min.", "r²SCAN+rVV10 single point with band energies, 5 runs (cell with vacuum): from 43 s (30 atoms, 10 k-points, bands at 18 k-points) to 2.0 min (40 atoms, 10 k-points, bands at 18 k-points) on 16 vCPUs, summing to 6.5 min.", "r²SCAN+rVV10 single point with band energies (10 atoms, 24 k-points, bands at 1 k-point): 9 s on 4 vCPUs (AMD EPYC).", "HSE06 single point with band energies (10 atoms, 24 k-points, bands at 2 k-points): 20 s on 16 vCPUs (AMD EPYC).", "HSE06 single point, 5 runs (cell with vacuum): from 24 s (10 atoms, 9 k-points) to 2.8 min (40 atoms, 4 k-points) on 16 vCPUs, summing to 5.8 min.", "Together these used 8.6 vCPU-hours.", "These runs were for 5 cuts of its faces together."]}}